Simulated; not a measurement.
{"formula": "Fe3InSn5", "space_group": "P6/mmm", "property": "plasma frequency and Fermi velocity", "method": {"name": "r²SCAN", "program": "The DFT code and BoltzTraP2 26.3.1", "known_error": "In our tests on 28 metals, its plasma frequencies missed the measured ones by 13% in the median and were mostly too high, most of all in the magnets Fe and FeSn, at 1.7 and 2.6 times the measured."}, "notes": ["BoltzTraP2 interpolated the bands from 585 irreducible k-points. The sums over the Fermi surface are at 300 K, without spin–orbit coupling. The plasma frequency is Drude's, unscreened. All electrons are taken to have one mean free path λ, which isn't calculated. Correlations that make electrons heavier are left out.", "These are the figures of the magnetic order that is given, and can change much with that order.", "The remaining notes are on the crystal's structure and ground state.", "r²SCAN puts the magnetic metals Cr, Fe and Co too low in energy beside many of their compounds, so one that has been made can seem unstable, most of all where that element is among its competing phases. r²SCAN puts grey tin, the reference for Sn, about 0.1 eV per atom too far below white tin, the metal (against the real difference in Mehl et al., arXiv:2010.07168). So a metal's formation energy can be about 0.1 eV too high for each Sn atom, as our fit to measured intermetallics also finds, with a wide scatter. That changes its energy above the hull only where elemental Sn is a competing phase.", "r²SCAN can give a metal moments that are too large, or that the real one lacks, and can choose the wrong order."], "structure": {"cell": {"a": 5.23, "c": 8.516}, "sites": [["Fe", "3f", 0.5, 0, 0], ["In", "1b", 0, 0, 0.5], ["Sn", "1a", 0, 0, 0], ["Sn", "4h", "1/3", "2/3", 0.2758]], "relaxed_in": "r²SCAN", "starting_structure": "a calculated one from the Open Quantum Materials Database"}, "values": {"plasma_frequency_eV": 4.25, "rms_fermi_velocity_1e5_m_per_s": 6.51, "resistivity_times_mean_free_path_1e-16_ohm_m2": 20.2, "lowest_plasma_frequency_eV": 4.07, "highest_plasma_frequency_eV": 4.33, "resistivity_times_mean_free_path_along_best_axis_1e-16_ohm_m2": 18.4, "resistivity_times_mean_free_path_along_worst_axis_1e-16_ohm_m2": 25.4, "spin_polarisation_of_current_percent": 75}, "ground_state": {"method": "r²SCAN", "program": "dft", "energy_above_hull_meV_per_atom": 128, "magnetic_order": "ferromagnetic"}, "notes_on_the_results": {"notes": ["The plasma frequency is 4.33 eV in the ab plane and 4.07 along c, with a root mean square of 4.25.", "The resistivity times λ is 18.4 × 10⁻¹⁶ Ω m² in the ab plane and 25.4 along c, with a harmonic mean of 20.2.", "The mean plasma frequency is 3.97 eV for the majority spin and 1.50 eV for the minority spin, which add in squares. In these sums the two spins have 0.19 and 0.18 states per eV and atom, with root-mean-square velocities of 8.46 and 3.30 × 10⁵ m/s. With one relaxation time, the current's spin polarisation is 75%, in favour of the majority spin."]}, "run_times": {"this_property": ["r²SCAN single point with band energies, 7 runs (9 atoms, 600 k-points, spin-polarised): from 12 s (bands at 48 k-points) to 57 s (bands at 320 k-points) on 16 vCPUs (AMD EPYC), summing to 3.4 min.", "BoltzTraP2, band interpolation and Boltzmann transport, 4 runs (9 atoms): from 18 s (16 bands, 216 irreducible k-points) to 22 s (16 bands, 585 irreducible k-points) on 4 vCPUs (AMD EPYC), summing to 78 s.", "Together these used 59 vCPU-minutes."]}}